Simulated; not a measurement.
{"formula": "Sr2RhCu3Sb4", "space_group": "P-4m2", "property": "relaxed structure and formation energy", "method": {"name": "r²SCAN", "program": "dft", "known_error": "On compounds other than oxides and halides in our tests, it missed measured formation enthalpies by 0.06 eV per atom and volumes by 1.6% on average. Its competing phases and elements may have used any of our builds. Put on one zero, their energies agreed within 0.13 meV per atom in nine of ten, but about one magnetic run in fifty ended in another state."}, "notes": ["A learned potential took the relaxation's first steps, and DFT finished it. No distortion of lower symmetry was looked for, except any that an order of spins or orbitals brings, so the crystal may be unstable against one.", "The values with spin–orbit coupling rest on a further run, with no atom moved. All the others leave it out.", "The hull is built from a list of measured and predicted phases of these elements, in the same method. Most of those were relaxed by a learned potential and then loosely by DFT, which in a few left the potential's cell as it was.", "In our tests the cohesive energies of 22 transition metals missed by 0.4 eV per atom on average, and a compound carries its elements' errors in proportion.", "The states at the Fermi level are averaged over about 0.1 eV.", "A label such as Cu1 counts that element's sites, in the structure's order.", "The formation energy is relative to fcc Sr (ferromagnetic in r²SCAN, unlike the real metal; the moments lower that metal by about 8 meV per Sr atom), fcc Rh, fcc Cu and rhombohedral Sb.", "Our list of phases has no other structure of this formula, so none was compared."], "structure": {"cell": {"a": 4.628, "c": 10.464}, "sites": [["Sr", "2g", 0, 0.5, 0.2397], ["Rh", "1a", 0, 0, 0], ["Cu", "1b", 0.5, 0.5, 0], ["Cu", "2g", 0, 0.5, 0.6295], ["Sb", "1c", 0.5, 0.5, 0.5], ["Sb", "1d", 0, 0, 0.5], ["Sb", "2g", 0, 0.5, 0.8765]], "relaxed_in": "r²SCAN", "before_relaxation": {"source": "a calculated one from the Alexandria database", "space_group": "P-4m2", "cell": {"a": 4.667, "c": 10.53}, "sites": [["Sr", "2g", 0, 0.5, 0.2403], ["Rh", "1a", 0, 0, 0], ["Cu", "1b", 0.5, 0.5, 0], ["Cu", "2g", 0, 0.5, 0.6304], ["Sb", "1c", 0.5, 0.5, 0.5], ["Sb", "1d", 0, 0, 0.5], ["Sb", "2g", 0, 0.5, 0.8769]]}}, "values": {"formation_energy_eV_per_atom": -0.532, "energy_above_hull_meV_per_atom": 121, "cohesive_energy_eV_per_atom": 3.62, "band_gap_eV": 0.0, "states_at_fermi_level_per_eV_per_atom": 0.36, "unenhanced_sommerfeld_coefficient_mJ_per_K2_per_mol_of_atoms": 0.85, "density_g_per_cm3": 7.08, "volume_Å3_per_atom": 22.41, "magnetic_order": "none", "formation_energy_with_spin_orbit_eV_per_atom": -0.529, "band_gap_with_spin_orbit_eV": 0.0, "states_at_fermi_level_with_spin_orbit_per_eV_per_atom": 0.36, "dimensions_of_bonding": 3, "is_polar": false, "nearest_neighbours_Å": {"Cu–Sb": 2.58, "Rh–Sb": 2.65, "Sr–Rh": 3.41}, "neighbours": {"Sr": "2 Rh at 3.41 Å, 6 Cu (2 at 3.41 and 4 at 3.55 Å) and 8 Sb (4 at 3.49 and 4 at 3.57 Å) [1 more Sb at 3.80 Å]", "Rh": "4 Sb at 2.65 Å, 4 Cu at 3.27 Å and 4 Sr at 3.41 Å", "Cu1": "4 Sb at 2.65 Å, 4 Rh at 3.27 Å and 4 Sr at 3.41 Å", "Cu2": "5 Sb (1 at 2.58 and 4 at 2.68 Å) and 4 Sr at 3.55 Å", "Sb1 and Sb2": "4 Cu at 2.68 Å, 4 Sb at 3.27 Å and 4 Sr at 3.57 Å [distorted cuboctahedron]", "Sb3": "3 Cu (1 at 2.58 and 2 at 2.65 Å), 2 Rh at 2.65 Å and 4 Sr at 3.49 Å [1 more Sr at 3.80 Å]"}, "lowest_mixture_of_other_formulas": [{"formula": "SrCuSb", "space_group": "P6_3/mmc", "share_of_atoms": 0.6, "formation_energy_eV_per_atom": -0.835, "structure_is_from": "the Materials Project"}, {"formula": "RhSb2", "space_group": "P2_1/c", "share_of_atoms": 0.3, "formation_energy_eV_per_atom": -0.505, "structure_is_from": "the Materials Project"}, {"formula": "Cu", "share_of_atoms": 0.1}], "energy_above_that_mixture_meV_per_atom": 121}, "notes_on_the_results": {"notes": ["No lower state came from starting with parallel or opposed spins."]}, "run_times": {"relaxation_and_ground_state": ["The learned potential PET-MAD, first guess at the structure, which DFT may not use (10 atoms): 10 s on 4 vCPUs (AMD EPYC).", "r²SCAN single point, 8 runs: from 17 s (10 atoms, 144 k-points, light settings) to 1.9 min (20 atoms, 72 k-points, spin-polarised, light settings) on 4 vCPUs (Intel Xeon), summing to 6.5 min.", "r²SCAN single point (20 atoms, 72 k-points, spin-polarised, light settings): 31 s on 16 vCPUs (Intel Xeon).", "r²SCAN relaxation (10 atoms, 192 k-points, 4 steps): 10 s on 16 vCPUs (Intel Xeon).", "r²SCAN single point with band energies (10 atoms, 196 k-points, bands at 121 k-points): 23 s on 16 vCPUs (Intel Xeon).", "r²SCAN single point with density of states (10 atoms, 147 k-points, 1,176-point k-mesh for the density of states): 20 s on 16 vCPUs (Intel Xeon).", "r²SCAN+SOC single point with density of states (10 atoms, 147 k-points, 1,176-point k-mesh for the density of states): 85 s on 16 vCPUs (Intel Xeon).", "Together these used 72 vCPU-minutes."]}}